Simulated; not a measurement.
{"formula": "Mg3BiSb", "space_group": "P-1", "property": "large polarons", "method": {"name": "r²SCAN+rVV10, by Fröhlich's model and Feynman's solution of it, from the band masses, the Born charges and the vibrations at Γ, with the response to a field in r²SCAN", "program": "dft", "known_error": "In our tests on six simple semiconductors and halides, the electrons' coupling lay within 20% of the value that follows from measurements in five (listed by Devreese, arXiv:cond-mat/0004497) and was half of it in CuCl (whose measured phonon we took from memory), and holes, edges of d or f bands and compounds of Pb, Bi or Po weren't tested."}, "notes": ["Spin–orbit coupling is left out. Where an edge is made of the levels of Bi or Sb, other than s levels, it can change that carrier's mass severalfold, and the other values change with the mass.", "Masses are in electron masses, at the polar phonons' energy from each band edge, and α is the Fröhlich coupling. The model leaves out short-range forces, which can trap a carrier whatever its α.", "Here k is in the reciprocal vectors of the cell that is given.", "The remaining notes are on the crystal's structure and ground state.", "The ground state's two gaps alone don't show whether spin–orbit coupling has inverted the bands.", "Without spin–orbit coupling, the gap in r²SCAN+rVV10 of a compound of Pb, Bi or Po can be far wider than the real one, as it is in PbTe and Bi₂Te₃.", "With spin–orbit coupling a gap in r²SCAN+rVV10 is usually too narrow, unless the bands are inverted, so it needn't be nearer the real one than the gap without."], "caution": "Some of these results are doubtful; see the notes after them.", "structure": {"cell": {"a": 4.665, "b": 8.217, "c": 8.301, "alpha": 98.52, "beta": 90, "gamma": 106.22}, "sites": [["Mg", "2i", 0.0633, 0.1175, 0.2058], ["Mg", "2i", 0.1855, 0.3672, 0.5774], ["Mg", "2i", 0.3106, 0.6279, 0.9344], ["Bi", "2i", 0.1276, 0.2456, 0.8872], ["Sb", "2i", 0.3662, 0.7381, 0.6186]], "relaxed_in": "r²SCAN+rVV10", "starting_structure": "a calculated one from the Alexandria database"}, "values": {"electron_frohlich_coupling": null, "electron_polaron_binding_meV": null, "electron_polaron_mass_m_e": null, "hole_frohlich_coupling": 0.71, "hole_polaron_binding_meV": 21, "hole_polaron_mass_m_e": 0.59, "mean_longitudinal_polar_phonon_meV": 29}, "ground_state": {"method": "r²SCAN+rVV10", "program": "dft", "energy_above_hull_meV_per_atom": 20, "magnetic_order": "none"}, "notes_on_the_results": {"notes": ["ε∞ is 9.29 and ε₀ is 14.0, and 1/ε∞ − 1/ε₀, as a mean over directions, is 0.0363. The longitudinal polar modes that screen most lie between 26 and 33 meV.", "Electrons, at the zone-boundary point k = (0, 0.5, 0): the conductivity mass is 0.30, and α uses ⟨√m⟩² = 0.34. Summed over the polar modes, α is 0.46, and with a mean phonon of 29 meV the length √(ħ/2mω) is 19.6 Å. The polaron is bound by 13.5 meV, and its mass is 0.33. With the band's anisotropy, the coupling adds to the polaron's mass, to first order, as α = 0.55 would in a round band. By direction and band, the masses run from about 0.16 to 0.69 or more, so one mass stands for them only roughly. None of these numbers for the electrons counts as a value, since in r²SCAN+rVV10 another valley at the zone-boundary point k = (0.5, 0, −0.5), or a flat stretch of the band, lies within 0.05 eV of their edge, and the model leaves that out.", "Holes, at the zone-boundary point k = (0, 0.5, 0): the conductivity mass is 0.48, and α uses ⟨√m⟩² = 0.82. Summed over the polar modes, α is 0.71, and with a mean phonon of 29 meV the length √(ħ/2mω) is 12.6 Å. The polaron is bound by 21.0 meV, and its mass is 0.59. With the band's anisotropy, the coupling adds to the polaron's mass, to first order, as α = 1.16 would in a round band. By direction and band, the masses run from about 0.17 to 6.7 or more, so one mass stands for them only roughly.", "Each band within 0.12 eV of an edge is calculated out to 0.4 Å⁻¹ from it, and interpolated smoothly between the calculated directions. The conductivity mass is from the carriers' mean squared speed in those bands, by Boltzmann's weights. Their kT is set to two fifths of the phonons' energy, so that a parabolic band's current would be carried at that energy.", "For the coupling and the range of masses, a band is taken as a parabola in each direction, which understates α and the polaron's mass where it flattens further out. Where it doesn't reach the phonons' energy, the parabola is fitted where it comes nearest to that, and is rough. In the coupling, a split-off band counts by its Boltzmann factor at 300 K, or is left out if it's over 0.04 eV away and flat in some direction. A polaron's mass is the conductivity mass times the factor that Feynman's whole solution gives for the ellipsoid that best fits its band.", "With so narrow a calculated gap, ε∞ and a light band's mass can be far off, and the polarons' values with them.", "Spin–orbit coupling may invert the bands, and these values, which leave it out, could then be far off.", "The remaining notes are on the crystal's structure and ground state.", "Another structure of this formula, one from the Materials Project in space group P3m1, lies 14 meV per atom below the crystal."]}, "run_times": {"this_property": ["r²SCAN+rVV10 finite-difference Γ-point phonons with their ground state (10 atoms, 84 k-points): 3.0 min on 16 vCPUs (Intel Xeon).", "r²SCAN DFPT permittivity and Born charges with their ground state (10 atoms, 84 k-points, 500-point k-mesh for the density and further k-points of its own for the field's response): 4.0 min on 16 vCPUs (Intel Xeon).", "r²SCAN+rVV10 single point with band energies (10 atoms, 36 k-points, bands at 189 k-points): 19 s on 16 vCPUs (Intel Xeon).", "r²SCAN+rVV10 single point with band energies, 2 runs (10 atoms, 36 k-points, bands at 21 k-points): 27 to 29 s each on 4 vCPUs (Intel Xeon).", "Together these used 2.0 vCPU-hours."]}}